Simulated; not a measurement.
{"formula": "RbI", "space_group": "Fm-3m", "property": "the optical frequencies, with the atoms that move in each", "method": {"name": "lattice dynamics at Γ, starting from the crystal as relaxed in HSE06", "program": "our DFT code", "run_in": "HSE06", "as_run": ["Our DFT code calculated the vibrations at Γ by perturbation theory in HSE06, for the relaxed crystal."], "in_general": "The harmonic frequencies at the zone centre of the primitive cell are calculated in the ground state's own method and magnetic order, for a metal or an insulator. They leave out the longitudinal shift, anharmonicity and the rest of the zone, so they can't show that a crystal is stable. Against 15 or more crystals' measurements, r²SCAN's and HSE06's highest frequency was typically 2 or 3% off, more if soft. Our DFT code gives the force constants, or VASP the forces on displaced atoms, from which our own scripts take them. The scripts impose the crystal's symmetry and the acoustic sum rule, and find the modes."}, "notes": ["Our DFT code calculated the vibrations at Γ by perturbation theory in HSE06, for the relaxed crystal."], "values": {"lowest_optical_vibration_at_Γ_in_cm⁻¹": 67, "highest_vibration_at_Γ_without_the_longitudinal_shift_in_cm⁻¹": 67}, "structure": {"cell": {"a": 7.449}, "sites": [["Rb", "4a", 0, 0, 0], ["I", "4b", 0.5, 0.5, 0.5]], "relaxed_in": "HSE06", "starting_structure": "a measured one from the Crystallography Open Database"}, "notes_on_the_results": {"notes": ["Optical vibrations at Γ in cm⁻¹: 67 (×3). Its kinetic energy is 60% Rb and 40% I. In a polar crystal these are the transverse frequencies.", "Each element's frequency in cm⁻¹, if one of its atoms moved in every primitive cell, all in step, with the other atoms held, as a root mean square over sites and directions: Rb 52 and I 43. The root mean square of all the frequencies at Γ, with the three acoustic ones as zero, is 48 cm⁻¹."]}, "run_times": {"this_calculation": ["Our DFT code, HSE06 DFPT Γ-point phonons with their ground state (2 atoms, 5×5×5 k-mesh): 2.8 min on 16 vCPUs (Intel Xeon)."]}}